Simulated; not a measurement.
{"formula": "Li2CrHf2S6", "space_group": "C2/m", "property": "electric field gradients and quadrupole couplings", "method": {"name": "r²SCAN", "program": "dft", "known_error": "In our tests on 74 crystals, none a known magnet or with a U, 83 quadrupole couplings lay typically 10% from the measured ones, but small ones can be far off, and in four salts with nearly degenerate d orbitals Fe's Mössbauer splittings were mostly 1.6 to 3 times too large."}, "notes": ["The gradients are for atoms at rest. Vzz is the tensor's principal value of largest size. A coupling is the size of eQVzz/h, for the isotope's tabulated quadrupole moment Q (Stone, IAEA, INDC(NDS)-0833, 2021). A site's number counts its element's sites in the structure's order.", "Spin–orbit coupling is left out, which can move the gradients at and beside Hf. In our tests it moved some heavy elements' by next to nothing, and Bi's in Bi₂Se₃ by over half.", "The gradients are those of the magnetic state, whose order, uneven filling of the orbitals or slight distortion can give a site a gradient or an asymmetry that the structure's symmetry forbids. Where it makes a site's atoms differ, the largest is given. An NQR line leaves out the hyperfine field of that order, which would split it.", "The remaining notes are on the crystal's structure and ground state.", "r²SCAN can choose the wrong magnetic order, or give one to a crystal that really has none.", "r²SCAN puts the magnetic metals Cr, Fe and Co too low in energy beside many of their compounds, so this crystal's energy above the hull may be too high."], "caution": "Some of these results are doubtful; see the notes after them.", "values": {"sites": {"Li": {"Vzz_1e21_V_per_m2": 0.01, "asymmetry": 0.02, "Vzz_axis": "at 45° to its shortest bond (to S)", "isotope": "7Li", "quadrupole_coupling_size_MHz": 0.0099, "highest_NQR_line_MHz": 0.005}, "Cr": {"Vzz_1e21_V_per_m2": 6.19, "asymmetry": 0.31, "isotope": "53Cr", "quadrupole_coupling_size_MHz": 22.4, "highest_NQR_line_MHz": 11.4}, "Hf": {"Vzz_1e21_V_per_m2": -4.05, "asymmetry": 0.8, "isotope": "177Hf", "quadrupole_coupling_size_MHz": 330, "highest_NQR_line_MHz": 65.9}, "S1": {"Vzz_1e21_V_per_m2": 1.89, "asymmetry": 0.15, "isotope": "33S", "quadrupole_coupling_size_MHz": 3.17, "highest_NQR_line_MHz": 1.59}, "S2": {"Vzz_1e21_V_per_m2": 1.71, "asymmetry": 0.09, "isotope": "33S", "quadrupole_coupling_size_MHz": 2.86, "highest_NQR_line_MHz": 1.43}}}, "structure": {"cell": {"a": 6.255, "b": 10.974, "c": 6.462, "beta": 108.04}, "sites": [["Li", "4g", 0, 0.1663, 0], ["Cr", "2c", 0, 0, 0.5], ["Hf", "4h", 0, 0.3312, 0.5], ["S", "4i", 0.2488, 0, 0.273], ["S", "8j", 0.2491, 0.1704, 0.7392]], "relaxed_in": "r²SCAN", "starting_structure": "a calculated one from the Alexandria database"}, "ground_state": {"method": "r²SCAN", "program": "dft", "energy_above_hull_meV_per_atom": 14, "magnetic_order": "antiferromagnetic"}, "notes_on_the_results": {"notes": ["Where the asymmetry is near 1, Vzz's sign and axis say little.", "The remaining notes are on the crystal's structure and ground state.", "Calculated moments can open a gap as narrow as this crystal's in one that is really a metal, as r²SCAN's do in TaSe₂, though a real gap may also be wider."]}, "run_times": {"this_property": ["r²SCAN single point with electric field gradients (22 atoms, 256 k-points, spin-polarised): 1.8 min on 16 vCPUs (Intel Xeon)."]}}